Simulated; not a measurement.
{"formula": "Sr3Pd2Ag9", "space_group": "Immm", "property": "optical response and colour of a metal", "method": {"name": "r²SCAN", "program": "dft", "known_error": "In our tests on 21 metals, its reflectance near 633 nm missed the measured one by 4 percentage points in the median, but by 19 to 28 in copper, TiN and AuAl₂, and in an earlier test by 38 in VN."}, "notes": ["The spectrum is that of independent particles, without local fields or spin–orbit coupling. The free electrons' damping isn't calculated, but taken as 0.1 eV. The transitions between bands are smeared by 0.1 eV, and their lifetimes, which would smooth peaks and dips, are left out.", "A reflectance is a flat surface's at normal incidence, and the colour is that of its mirror reflection in daylight. They and ε are means over polarisations. The film is free-standing and has that mean ε, and the sunlight is AM1.5G. The sphere is far smaller than the wavelength, and a value for a range is a mean over photon energy.", "r²SCAN puts the filled d bands of Ag too high, so any transitions from them begin too low, in a true metal by some tenths of an eV.", "The lowest plasmon is taken as the first energy at which ε₁ rises through zero with an ε₂ under 2, or under 5 if that zero is sharp. The strongest peak of energy loss can lie far higher."], "values": {"unscreened_plasma_energy_of_free_electrons_eV": 4.65, "least_unscreened_plasma_energy_over_polarisations_eV": 4.43, "polarisation_of_plasmon_and_onset": "none, as they are those of the mean ε", "lowest_plasmon_eV": 7.36, "interband_onset_eV": null, "reflectance_percent": {"450 nm": 48, "550 nm": 52, "633 nm": 63, "650 nm": 66}, "permittivity_at_633_nm": {"ε1": -7.1, "ε2": 7.5}, "interband_ε2": {"0.5 eV": 47, "0.75 eV": 37, "1 eV": 33, "1.25 eV": 20, "1.5 eV": 12, "2 eV": 7.2, "3 eV": 6.6, "5 eV": 3.4}, "plasmonic_quality_−ε1/ε2_at_633_nm": 0.94, "colour_CIELAB": {"L*": 78, "a*": 5, "b*": 6, "C*": 8}, "sunlight_absorbed_by_an_opaque_piece_percent": 33, "daylight_through_a_10_nm_film_percent": 46, "width_of_hyperbolic_range_eV": 0.0, "absorption_of_a_small_sphere_in_water_um2_per_um3": {"400 to 700 nm": 33, "700 to 1350 nm": 5.2}, "mean_interband_ε2_from_800_to_2500_nm": 29}, "structure": {"cell": {"a": 4.612, "b": 10.006, "c": 13.35}, "sites": [["Sr", "2a", 0, 0, 0], ["Sr", "4i", 0, 0, 0.3157], ["Pd", "4h", 0, 0.1973, 0.5], ["Ag", "2d", 0.5, 0, 0.5], ["Ag", "8l", 0, 0.275, 0.119], ["Ag", "8l", 0, 0.3588, 0.3263]], "relaxed_in": "r²SCAN", "starting_structure": "a calculated one from the Alexandria database"}, "ground_state": {"method": "r²SCAN", "program": "dft", "energy_above_hull_meV_per_atom": 46, "magnetic_order": "none"}, "notes_on_the_results": {"notes": ["The free electrons' plasma energy is 4.65 eV (4.9 along a, 4.6 along b and 4.4 along c). With the transitions between bands, the lowest plasmon lies at 7.36 eV, where the mean ε₁ rises through zero and ε₂, with the free electrons' part, is 1.8. By axis, the lowest plasmons are: 7.12 eV (a zero at 5.40 eV is too damped) along a, 7.94 eV (a zero at 4.35 eV is too damped) along b and 7.34 eV (a zero at 5.53 eV is too damped) along c.", "The mean ε₂ of the transitions between bands is already over 1 at 0.3 eV, the lowest energy that is looked at, so no onset is given. A clear window, in which it stays under 1 just above the plasmon, is looked for only where the plasmon lies under 5 eV.", "At 633 nm, depending on the polarisation, it reflects 64% along a, 61% along b and 64% along c, a contrast of 3 points.", "The absorption of a small sphere of it in water has no strong, clear peak between 0.5 and 5 eV, but rises to 81 μm² per μm³ by 5 eV. The sphere's plasmon needs ε₁ near −3.5 and a small ε₂.", "From 7.13 eV to 7.93 eV, ε₁ is negative for one polarisation and positive for another, and that is the widest of several such stretches. But to count as hyperbolic it has to be larger in size than ε₂ in both, and no such range is 0.05 eV wide. Within that stretch it comes nearest at 7.35 eV, where ε is 0.20 + 1.6i along a, −0.25 + 2.0i along b and 0.02 + 1.8i along c."]}, "run_times": {"this_property": ["r²SCAN single point with independent-particle optics (14 atoms, 288 k-points, 144-point k-mesh for the optics, 233 bands, k·p interpolation between the k-points): 1.8 min on 16 vCPUs (Intel Xeon)."]}}